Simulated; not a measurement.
{"formula": "TlLuSe2", "space_group": "R-3m", "property": "Bader charges", "method": {"name": "r²SCAN+rVV10, with Bader's analysis of the density", "program": "our DFT code", "known_error": "In our tests on over 100 crystals, our DFT code's and VASP's mean charges of an element differed by 0.01 e in the median, and by about 0.3 e at most, in perchlorates, where our DFT code's match a calculation with all the electrons."}, "notes": ["A Bader charge is not an oxidation state: in a salt it's usually smaller, and in an alloy it also counts how the atoms share the space.", "Our own script averages the atoms' charges, and gives any maximum of the density on a bond between two like atoms of a non-metal or metalloid to those atoms.", "The values leave out spin–orbit coupling.", "The remaining notes are on the crystal's structure and ground state.", "The gap in r²SCAN+rVV10 is typically 20 to 30% too narrow, by our tests.", "With spin–orbit coupling a gap in r²SCAN+rVV10 is usually too narrow, so it needn't be nearer the real one than the gap without."], "structure": {"cell": {"a": 4.051, "c": 23.132}, "sites": [["Tl", "3a", 0, 0, 0], ["Lu", "3b", 0, 0, 0.5], ["Se", "6c", 0, 0, 0.234]], "relaxed_in": "r²SCAN+rVV10", "starting_structure": "a calculated one from the Materials Project"}, "values": {"mean_charges_e": {"Tl": 0.58, "Lu": 1.91, "Se": -1.24}, "mean_basin_volumes_Å3": {"Tl": 29.9, "Lu": 14.6, "Se": 32.6}}, "ground_state": {"method": "r²SCAN+rVV10", "program": "our DFT code", "energy_above_hull_meV_per_atom": 0, "magnetic_order": "none"}, "run_times": {"this_property": ["Our DFT code, r²SCAN+rVV10 single point with Bader charges (4 atoms, 392 k-points): 12 s on 4 vCPUs (AMD EPYC)."]}}